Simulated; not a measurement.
{"material": "amorphous SiO₂/largely crystalline HfO₂ with an oxide layer of 50% Tm and 50% Zr", "family": "dipole layers between amorphous silica and largely crystalline hafnia", "design": {"dopant": "Tm", "codopant": "Zr", "share": 50}, "added_cations_1e14_per_cm2": {"Tm": 3.63, "Zr": 3.63}, "method": "Learned potentials made this structure. NEP89 quenched the two films, and PET-MAD relaxed them, and then, with every mass set to 25 u, melted the middle of the stack at 5000 K, held it at 3200 K for 4.5 ps, cooled it to 1400 K in 9 ps and then to 100 K, and relaxed it. r²SCAN in our DFT code at 500 eV (PAW, Γ point, dipole correction) then relaxed it for up to 12 steps, towards 0.12 eV/Å. Atoms tagged 0 stayed where the potentials put them, and those tagged 2 moved as one body. The undoped stacks' and crystalline oxides' values were calculated beforehand in our DFT code, with the same PAW files. A threshold shift is the vacuum step of a blank, which is the same stack with a layer of HfO₂, less this stack's. The learned potential is poor for open 4f shells, so it melted Lu in place of Tm, and only the DFT relaxation tells the two apart. There Tm is trivalent, with its 4f electrons held in the core, so their levels are left out of the gap.", "check_against_measurements": "This method missed its check: for six elements, differences between mean shifts were 0.32 V off, where 0.25 was allowed and predicting no change gives 0.44. That supports a large change's direction, and not its size. The other quantities are unchecked. No measured shift was compared for Tm. No measured shift was compared for Zr.", "limits": "There is no silicon channel, gate metal or fixed charge, and the layer was put at the interface by hand. The potentials have no explicit long-range electrostatics. PET-MAD's energies favour large dipoles more than r²SCAN's do, so it probably exaggerates differences between layers. The slab's free faces can set its gap. The melt's height is fixed by an assumed volume for each oxide, which the added thickness mostly repeats.", "note": "This is one small glass. Its step scatters from glass to glass by 0.6 to 1.2 V, depending on the layer, so only the mean of many is a prediction. A state's shares are as our DFT code divides it among the atoms, and another division would give other shares.", "caution": "Some of these results are doubtful; see the notes after them.", "zero_of_the_shifts": "The blank only adds HfO₂ to HfO₂, which should shift nothing, yet its vacuum step lies 0.26 ± 0.05 V from that of the stack with no layer, for an unknown cause. So the zero of these shifts is unsure by about that much, and those from the blank were mostly more negative than the measured ones. This layer's mean shift is negative from the blank and positive from the stack with no layer, so the calculation doesn't show which way it moves a threshold.", "threshold_shift_of_all_cells_V": {"mean": -0.135, "standard_error": 0.071, "cells": 128, "mean_from_the_stack_with_no_layer": 0.13}, "r2SCAN": {"vacuum_step_hafnia_less_silica_eV": -2.397, "slab_gap_eV": 4.091, "highest_filled_state_shares": {"O": 0.95, "Si": 0.03, "Hf": 0.0, "Zr": 0.0, "Tm": 0.01}, "lowest_empty_state_shares": {"O": 0.39, "Si": 0.0, "Hf": 0.61, "Zr": 0.0, "Tm": 0.0}, "threshold_shift_V": 0.011, "largest_force_left_eV_per_angstrom": 0.104, "dopants": {"Tm": {"effective_coordination_number": 5.37, "oxygen_bond_angstrom": 2.212, "share_of_its_oxygens_on_Si": 0.57, "share_of_its_oxygens_on_Hf": 0.57}, "Zr": {"effective_coordination_number": 4.89, "oxygen_bond_angstrom": 2.057, "share_of_its_oxygens_on_Si": 0.38, "share_of_its_oxygens_on_Hf": 0.57}}, "Si_O_Si_bridges": 39, "oxygens_on_one_Si": 18, "O_O_bonds": 0}, "structure_from_the_learned_potentials": {"cell_angstrom": [10.5, 10.5, 29.0], "elements": "O Si Si Si O O O Si O O O Si Si O Si O Si Si Si O Si O O Si O O O Si Si O O O O O Si O O Si O O Si O O O O Si O O Si O O O O Si O Si O O O Si Si O O Si O O O O O O O O Hf O O Hf O O O O Hf O O Hf Hf O Hf O O O Hf O Hf O O O O O Hf O Hf O O O Hf O O Hf O O Hf Hf O O Hf O O O O Hf Hf O O O O Hf O Hf O O Hf O O O Hf O O O Hf O Hf O O Hf O Zr Tm O O Zr Zr O O Tm O O O Zr Tm O Tm O O O O O", "tags": "1110001111100100011011100101100111000101100000110010101100000111001000012121221112122112221111122121211122121111212222112211112222121122222211211111111111111111111111", "positions_angstrom": [[7.706, 3.096, 15.581], [3.343, 5.332, 10.715], [6.646, 7.051, 9.058], [1.159, 3.825, 5.881], [6.919, 7.622, 5.896], [6.469, 1.469, 6.118], [9.909, 4.496, 9.891], [1.523, 3.945, 12.632], [8.525, 9.644, 12.668], [10.048, 2.012, 14.313], [7.691, 7.848, 14.517], [8.874, 3.632, 6.206], [10.361, 4.846, 8.382], [7.489, 0.897, 11.01], [3.841, 4.795, 5.685], [1.033, 4.197, 7.468], [7.846, 0.888, 6.795], [8.308, 1.399, 9.728], [4.789, 9.257, 13.265], [4.77, 3.497, 5.286], [8.283, 4.429, 10.263], [9.873, 0.932, 9.922], [2.045, 6.939, 13.466], [8.081, 8.376, 6.78], [1.217, 0.791, 8.118], [8.053, 4.342, 11.827], [1.856, 8.238, 7.298], [6.238, 7.309, 14.937], [0.554, 10.437, 9.362], [8.982, 2.022, 6.5], [10.392, 9.069, 8.75], [4.114, 5.72, 12.142], [5.7, 7.873, 10.112], [4.648, 7.346, 18.704], [2.26, 1.358, 7.015], [3.602, 4.779, 7.284], [3.718, 9.927, 8.508], [7.4, 0.319, 12.504], [2.317, 4.683, 5.092], [7.95, 2.974, 9.577], [3.314, 5.911, 13.562], [7.567, 8.204, 8.34], [1.594, 2.268, 5.866], [10.159, 4.002, 5.255], [4.715, 6.122, 5.363], [6.066, 3.047, 6.169], [1.99, 4.566, 11.213], [3.634, 9.022, 12.087], [0.318, 7.854, 7.774], [0.245, 6.421, 8.547], [1.527, 9.823, 10.538], [8.157, 9.908, 6.239], [3.058, 6.788, 10.026], [4.162, 3.597, 8.226], [1.486, 2.341, 12.695], [8.876, 8.817, 14.024], [7.372, 3.883, 5.644], [3.384, 2.216, 7.827], [7.768, 0.681, 8.381], [3.17, 9.232, 7.132], [5.41, 7.195, 6.373], [4.076, 4.228, 9.74], [7.453, 5.752, 9.646], [1.087, 1.532, 14.087], [5.585, 6.609, 7.888], [2.811, 0.039, 6.238], [5.266, 7.727, 13.659], [9.612, 7.793, 6.653], [8.996, 4.578, 7.529], [4.389, 8.449, 6.441], [5.712, 3.369, 7.741], [2.023, 6.898, 18.146], [4.24, 0.064, 23.479], [4.282, 5.196, 20.203], [5.712, 0.065, 22.094], [8.41, 6.94, 19.737], [2.947, 8.822, 23.851], [8.232, 7.063, 21.9], [1.265, 10.458, 13.866], [2.287, 8.856, 20.105], [8.278, 0.182, 19.587], [8.235, 3.564, 21.901], [1.663, 3.463, 18.266], [4.24, 3.565, 23.482], [6.824, 5.317, 22.386], [7.56, 8.819, 20.087], [0.328, 6.292, 14.762], [5.707, 7.066, 22.092], [0.141, 1.814, 23.902], [0.14, 8.816, 23.904], [5.645, 5.504, 18.738], [10.16, 7.93, 13.552], [0.483, 5.332, 18.384], [9.062, 9.863, 15.233], [4.083, 5.04, 17.531], [2.986, 0.066, 21.893], [5.388, 8.813, 23.907], [6.427, 5.754, 15.342], [9.492, 3.564, 23.482], [0.117, 7.727, 16.182], [1.573, 5.319, 22.38], [1.845, 1.785, 20.265], [9.494, 1.989, 19.771], [4.317, 2.126, 19.682], [1.577, 1.816, 22.379], [0.456, 7.068, 22.089], [10.113, 1.629, 16.812], [6.827, 1.815, 22.387], [6.988, 1.782, 20.165], [1.978, 0.287, 18.066], [3.79, 7.196, 16.763], [0.491, 1.627, 18.483], [5.712, 3.566, 22.095], [1.181, 5.204, 16.286], [1.576, 8.817, 22.377], [0.461, 0.066, 22.088], [0.138, 5.316, 23.905], [5.385, 5.316, 23.908], [2.693, 4.357, 13.756], [3.01, 3.603, 19.827], [9.49, 7.065, 23.482], [8.238, 0.059, 21.901], [7.017, 5.333, 20.321], [5.497, 8.002, 16.206], [7.399, 6.371, 18.052], [3.194, 0.216, 19.696], [2.984, 3.567, 21.898], [9.494, 0.062, 23.481], [8.198, 5.317, 23.855], [8.201, 1.817, 23.856], [3.075, 6.949, 19.862], [2.944, 5.321, 23.851], [9.574, 5.195, 20.056], [3.79, 5.984, 15.113], [6.825, 8.815, 22.385], [2.98, 7.074, 21.896], [0.459, 3.567, 22.089], [2.948, 1.818, 23.85], [4.237, 7.067, 23.48], [5.388, 1.815, 23.908], [8.301, 3.642, 19.689], [7.474, 0.765, 17.727], [8.198, 8.814, 23.858], [5.713, 1.742, 18.206], [0.211, 4.658, 13.231], [7.839, 4.835, 16.47], [2.942, 3.878, 16.056], [4.212, 10.07, 14.489], [1.727, 5.332, 20.181], [8.564, 1.207, 15.706], [0.818, 8.668, 17.698], [4.476, 2.224, 16.728], [4.629, 10.486, 18.341], [8.746, 3.618, 13.615], [9.102, 5.346, 15.037], [2.103, 1.954, 15.318], [10.12, 7.276, 18.764], [3.876, 8.609, 10.097], [1.402, 8.947, 12.546], [6.67, 3.72, 18.235], [3.398, 0.348, 16.193], [9.339, 4.198, 17.849], [7.608, 1.426, 13.657], [2.63, 8.785, 16.58], [10.047, 10.125, 18.758], [5.96, 10.078, 12.538]]}, "structure_after_r2SCAN": {"cell_angstrom": [10.5, 10.5, 29.0], "elements": "O Si Si Si O O O Si O O O Si Si O Si O Si Si Si O Si O O Si O O O Si Si O O O O O Si O O Si O O Si O O O O Si O O Si O O O O Si O Si O O O Si Si O O Si O O O O O O O O Hf O O Hf O O O O Hf O O Hf Hf O Hf O O O Hf O Hf O O O O O Hf O Hf O O O Hf O O Hf O O Hf Hf O O Hf O O O O Hf Hf O O O O Hf O Hf O O Hf O O O Hf O O O Hf O Hf O O Hf O Zr Tm O O Zr Zr O O Tm O O O Zr Tm O Tm O O O O O", "tags": "1110001111100100011011100101100111000101100000110010101100000111001000012121221112122112221111122121211122121111212222112211112222121122222211211111111111111111111111", "positions_angstrom": [[7.725, 3.119, 15.445], [3.389, 5.332, 10.684], [6.66, 7.046, 9.042], [1.159, 3.825, 5.881], [6.919, 7.622, 5.896], [6.469, 1.469, 6.118], [9.916, 4.491, 9.894], [1.56, 3.946, 12.554], [8.621, 9.697, 12.532], [10.0, 1.941, 14.115], [7.673, 7.865, 14.258], [8.874, 3.632, 6.206], [10.361, 4.846, 8.382], [7.496, 1.016, 11.001], [3.841, 4.795, 5.685], [1.033, 4.197, 7.468], [7.846, 0.888, 6.795], [8.317, 1.435, 9.692], [4.814, 9.242, 13.122], [4.77, 3.497, 5.286], [8.276, 4.431, 10.196], [9.868, 0.958, 9.907], [2.093, 6.942, 13.425], [8.081, 8.376, 6.78], [1.217, 0.791, 8.118], [7.988, 4.328, 11.75], [1.856, 8.238, 7.298], [6.256, 7.36, 14.8], [0.536, 10.451, 9.344], [8.982, 2.022, 6.5], [10.392, 9.069, 8.75], [4.154, 5.7, 12.114], [5.734, 7.843, 10.126], [4.673, 7.319, 18.398], [2.26, 1.358, 7.015], [3.602, 4.779, 7.284], [3.718, 9.927, 8.508], [7.406, 0.287, 12.416], [2.317, 4.683, 5.092], [7.965, 2.995, 9.484], [3.359, 5.918, 13.529], [7.567, 8.204, 8.34], [1.594, 2.268, 5.866], [10.159, 4.002, 5.255], [4.715, 6.122, 5.363], [6.066, 3.047, 6.169], [2.02, 4.58, 11.15], [3.624, 9.025, 12.0], [0.318, 7.854, 7.774], [0.245, 6.421, 8.547], [1.507, 9.872, 10.522], [8.157, 9.908, 6.239], [3.087, 6.776, 9.99], [4.162, 3.597, 8.226], [1.52, 2.342, 12.592], [8.905, 8.832, 13.879], [7.372, 3.883, 5.644], [3.384, 2.216, 7.827], [7.768, 0.681, 8.381], [3.17, 9.232, 7.132], [5.41, 7.195, 6.373], [4.125, 4.22, 9.739], [7.477, 5.758, 9.6], [1.063, 1.542, 13.967], [5.585, 6.609, 7.888], [2.811, 0.039, 6.238], [5.182, 7.688, 13.572], [9.612, 7.793, 6.653], [8.996, 4.578, 7.529], [4.389, 8.449, 6.441], [5.712, 3.369, 7.741], [2.096, 6.984, 17.882], [4.331, 0.156, 23.25], [4.379, 5.365, 20.143], [5.803, 0.157, 21.866], [8.456, 7.021, 19.513], [3.038, 8.914, 23.623], [8.323, 7.156, 21.671], [1.337, 10.471, 13.828], [2.345, 8.93, 19.875], [8.314, 0.249, 19.377], [8.326, 3.656, 21.672], [1.629, 3.525, 18.06], [4.331, 3.657, 23.253], [6.915, 5.41, 22.157], [7.589, 8.896, 19.894], [0.32, 6.287, 14.606], [5.798, 7.158, 21.863], [0.232, 1.906, 23.674], [0.231, 8.908, 23.676], [5.674, 5.513, 18.612], [10.182, 7.931, 13.425], [0.514, 5.415, 18.181], [9.068, 9.824, 15.137], [4.005, 4.641, 17.783], [3.078, 0.158, 21.665], [5.479, 8.906, 23.678], [6.391, 5.822, 15.278], [9.583, 3.656, 23.254], [0.127, 7.727, 16.03], [1.664, 5.411, 22.151], [1.899, 1.877, 20.032], [9.542, 2.047, 19.57], [4.372, 2.177, 19.495], [1.668, 1.909, 22.15], [0.547, 7.16, 21.86], [10.063, 1.703, 16.638], [6.918, 1.907, 22.158], [7.048, 1.862, 19.953], [1.991, 0.367, 17.848], [3.815, 7.449, 16.529], [0.518, 1.716, 18.261], [5.803, 3.658, 21.866], [1.15, 5.23, 16.131], [1.667, 8.909, 22.149], [0.552, 0.158, 21.86], [0.23, 5.408, 23.676], [5.476, 5.408, 23.679], [2.704, 4.375, 13.699], [3.125, 3.734, 19.528], [9.581, 7.158, 23.253], [8.329, 0.151, 21.673], [7.083, 5.402, 20.107], [5.572, 8.169, 16.028], [7.426, 6.432, 17.871], [3.211, 0.319, 19.478], [3.076, 3.659, 21.669], [9.586, 0.155, 23.252], [8.289, 5.41, 23.627], [8.292, 1.909, 23.628], [3.118, 7.017, 19.63], [3.036, 5.413, 23.622], [9.626, 5.276, 19.85], [3.785, 5.973, 15.127], [6.916, 8.907, 22.156], [3.071, 7.167, 21.667], [0.55, 3.66, 21.861], [3.039, 1.91, 23.622], [4.328, 7.159, 23.251], [5.48, 1.907, 23.679], [8.366, 3.702, 19.486], [7.465, 0.792, 17.532], [8.289, 8.907, 23.629], [5.718, 1.804, 17.996], [0.222, 4.634, 13.124], [7.843, 4.866, 16.324], [2.912, 3.891, 15.994], [4.323, 10.141, 14.317], [1.799, 5.422, 19.94], [8.504, 1.173, 15.577], [0.814, 8.748, 17.493], [4.511, 2.26, 16.494], [4.639, 10.548, 18.118], [8.754, 3.615, 13.498], [9.067, 5.394, 14.862], [2.038, 2.039, 15.205], [10.194, 7.366, 18.61], [3.927, 8.582, 10.036], [1.424, 8.958, 12.46], [6.72, 3.772, 18.05], [3.393, 0.455, 15.953], [9.366, 4.278, 17.662], [7.497, 1.312, 13.652], [2.613, 8.926, 16.312], [10.058, 10.174, 18.54], [6.034, 9.928, 12.343]]}, "notes_on_the_results": {"known_limit": "Where our DFT code holds a lanthanide's 4f shell in the core, it uses pslibrary's PAW files with an added f projector. That projector was set by agreement with VASP, so a repeat in VASP isn't wholly independent. "}, "run_times": ["melt and quench of 2 cells with the learned potential PET-MAD, 64 runs (166 atoms): 2,627 to 6,850 s each on 4 vCPUs (AMD EPYC, Intel Xeon).", "r²SCAN relaxation in our DFT code, 128 runs (166 atoms): 137 to 1,995 s each on 16 vCPUs (AMD EPYC, Intel Xeon).", "HSE06 single point in our DFT code, 4 runs (166 atoms): 693 to 1,357 s each on 16 vCPUs (AMD EPYC, Intel Xeon)."]}